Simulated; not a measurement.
{"formula": "Bi2Sn3S8", "space_group": "C2/m", "property": "lattice thermal conductivity", "of": {"temperature_K": 300}, "method": {"name": "harmonic phonons by finite displacements in r²SCAN+rVV10", "program": "Our DFT code for the forces and phonopy 4.13 for the interpolation, with our own scripts for the force constants and sums", "known_error": "In our tests of r²SCAN, 11 of 136 crystals with a measured structure had an imaginary mode, and in 7 crystals whose lowest mode was at 20i to 73i cm⁻¹, VASP's lay within 9 cm⁻¹ of it."}, "notes": ["Wavevectors q are in the reciprocal axes of the conventional cell.", "The vibrations are calculated without spin–orbit coupling, which can shift them with such heavy atoms.", "The remaining notes are on the crystal's structure and ground state.", "Without spin–orbit coupling, the gap in r²SCAN+rVV10 of a compound of Pb, Bi or Po can be far wider than the real one, as it is in PbTe and Bi₂Te₃."], "caution": "Some of these results are doubtful; see the notes after them.", "values": {"conductivity_W_per_m_K": null}, "structure": {"cell": {"a": 14.189, "b": 7.396, "c": 6.879, "beta": 109.14}, "sites": [["Bi", "4i", 0.2465, 0, 0.8342], ["Sn", "2a", 0, 0, 0], ["Sn", "4h", 0, 0.2629, 0.5], ["S", "4i", 0.1079, 0, 0.4242], ["S", "4i", 0.3973, 0, 0.593], ["S", "8j", 0.1205, 0.2501, 0.8791]], "relaxed_in": "r²SCAN+rVV10", "starting_structure": "a calculated one from the Alexandria database"}, "ground_state": {"method": "r²SCAN+rVV10", "program": "our DFT code", "energy_above_hull_meV_per_atom": 114, "magnetic_order": "none"}, "notes_on_the_results": {"notes": ["No conductivity was calculated, since the Boltzmann equation needs every phonon to be real.", "With so small a gap the electrons are smeared by 0.15 eV, as a metal's are, which can put some of them across it.", "There are imaginary modes at 2 of the 6 wavevectors that were calculated. The lowest calculated mode is 22i cm⁻¹ at q = (1, 0, 1/2). It has 56% of its kinetic energy on Sn and 44% on S. So the crystal would probably distort at 0 K, unless zero-point motion prevents it. Heat can make such a structure stable, which harmonic phonons can't show."]}, "run_times": {"this_property": ["Our DFT code, r²SCAN+rVV10 single point, 173 runs: from 7 s (13 atoms, 192 k-points) to 4.0 min (26 atoms, 192 k-points) on 16 vCPUs, summing to 3.8 h.", "phonopy, phonon spectrum and thermal properties from given force constants (13 atoms): 2 s on 4 vCPUs (AMD EPYC).", "phonopy, phonon density of states from given force constants (13 atoms): 2 s on 4 vCPUs (AMD EPYC).", "Together these used 61 vCPU-hours."]}}